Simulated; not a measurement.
{"formula": "Fe3Pd6Pt", "space_group": "P2_1/m", "property": "magnetic ground state among collinear orders", "method": {"name": "r²SCAN", "program": "dft", "known_error": "On metals of V to Ni other than oxides and halides in our tests, it told rightly whether a magnet has a net moment or is an antiferromagnet in 82 of 96, made strong magnets' net moments 14% too large on average, and gave moments to 13 of 22 that have no magnetic order. Its competing phases and elements may have used any of our builds. Put on one zero, their energies agreed within 0.13 meV per atom in nine of ten, but about one magnetic run in fifty ended in another state."}, "notes": ["The moments are spins alone, and a site's is that within a sphere whose radius is about 0.4 of its atom's shortest bond.", "A label such as Fe1 counts that element's sites, in the structure's order.", "The values with spin–orbit coupling rest on a further run, with no atom moved and the spins started along c. All the others leave it out.", "Moments that are too large can reverse the polarisation's sign, as they do in iron.", "r²SCAN puts the magnetic metals Cr, Fe and Co too low in energy beside many of their compounds, so one that has been made can seem unstable, most of all where that element is among its competing phases.", "In our tests r²SCAN made most magnetic metals' net moments too large, a few by over half. A weak moment can be several times too large, and even a large one may not be real."], "caution": "Some of these results are doubtful; see the notes after them.", "structure": {"cell": {"a": 7.211, "b": 4.468, "c": 9.593, "beta": 111.05}, "sites": [["Fe", "2e", 0.0809, 0.25, 0.2256], ["Fe", "2e", 0.2914, 0.25, 0.0205], ["Fe", "2e", 0.6813, 0.25, 0.6146], ["Pd", "2e", 0.0811, 0.25, 0.7307], ["Pd", "2e", 0.3004, 0.25, 0.5262], ["Pd", "2e", 0.465, 0.25, 0.3137], ["Pd", "2e", 0.4951, 0.25, 0.8336], ["Pd", "2e", 0.6959, 0.25, 0.129], ["Pd", "2e", 0.8948, 0.25, 0.9272], ["Pt", "2e", 0.8914, 0.25, 0.4305]], "relaxed_in": "r²SCAN", "starting_structure": "a calculated one from the Alexandria database"}, "values": {"magnetic_order": "ferromagnetic", "kind_of_order_is_decided_in_this_method": true, "net_moment_μB_per_formula_unit": 12.27, "magnetisation_T": 0.99, "site_moments_μB": {"Fe1": 3.46, "Fe2": 3.51, "Fe3": 3.48, "Pd1": 0.34, "Pd2": 0.34, "Pd3": 0.35, "Pd4": 0.25, "Pd5": 0.3, "Pd6": 0.36, "Pt": 0.28}, "spin_polarisation_at_fermi_level_percent": -50, "with_spin_orbit": {"sizes_of_spin_moments_μB": {"Fe": 3.48, "Pd": {"from": 0.24, "to": 0.35}, "Pt": 0.26}, "net_spin_moment_μB_per_formula_unit": 12.19}, "without_it_on_the_same_k_points": {"sizes_of_spin_moments_μB": {"Fe": 3.48, "Pd": {"from": 0.24, "to": 0.35}, "Pt": 0.27}, "net_spin_moment_μB_per_formula_unit": 12.23}, "list_of_orders": [{"order": "parallel spins", "energy_meV_per_magnetic_atom": 0}, {"order": "spins opposed in none of the Fe1–Fe2 pairs at 2.88 Å, none of the Fe1–Fe3 pairs at 2.90 Å, none of the Fe3–Fe3 pairs at 3.54 Å and all of the Fe2–Fe2 pairs at 3.88 Å", "energy_meV_per_magnetic_atom": 17.6}, {"order": "spins opposed in none of the Fe1–Fe2 pairs at 2.88 Å, none of the Fe1–Fe3 pairs at 2.90 Å, all of the Fe3–Fe3 pairs at 3.54 Å and none of the Fe2–Fe2 pairs at 3.88 Å", "energy_meV_per_magnetic_atom": 30}, {"order": "spins opposed in all of the Fe1–Fe2 pairs at 2.88 Å, none of the Fe1–Fe3 pairs at 2.90 Å, none of the Fe3–Fe3 pairs at 3.54 Å and none of the Fe2–Fe2 pairs at 3.88 Å", "energy_meV_per_magnetic_atom": 36}]}, "ground_state": {"method": "r²SCAN", "program": "dft", "energy_above_hull_meV_per_atom": 68}, "notes_on_the_results": {"notes": ["By their coarse meshes of k-points, the list's energies can be several meV off.", "The polarisation is averaged over about 0.1 eV, and is negative since it favours the minority spin.", "This is the lowest state found from 37 collinear starts. The list's distances and energies, per Fe, are from rougher runs with fewer k-points, on the structure relaxed from parallel spins. With the two compared states relaxed and with the full k-points, the best other state lies 15.0 meV per Fe higher. The list leaves out further states, from +46 up."]}}